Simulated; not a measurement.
{"defect": "Si in place of Ga", "place": "3.3 Å into the GaN from interface 1, the Ga face, (0001), of GaN under SiO₂", "stack": "SiO₂ on the polar faces of GaN", "series": ["Si on the Ga site of GaN in a stack of SiO₂ on the polar faces of GaN, by its depth at interface 1, the Ga face, (0001), of GaN under SiO₂"], "model": "The clean cell has 266 atoms and is 11.5 × 11.5 Å in the plane. It repeats 12 Å of GaN and 13 Å of amorphous SiO₂, with no vacuum. In the plane the GaN has r²SCAN's lattice constant (a = 3.184 Å). The film is one small, fully bonded network of about 2.3 g/cm³, which stands in for the glass. Interface 1 has 12 Ga–O bonds to the film. Interface 2 has seven N–Si and four N–Ga bonds to the film, with four Ga atoms in the film beside it. Both faces' bonding was chosen by counting electrons, to fill every bond and to offset the crystal's polarisation. The cell has one threefold Ga atom and three threefold O atoms. The cell is one of 48 networks that were annealed by switching bonds under a model of springs, with six H atoms on chosen sorts of site. The learned potential PET-MAD relaxed the lowest, and r²SCAN chose among eight for a low energy, a clean gap, a small field in the channel and a usual density. The cell was aged until 47 anneals and pushes with PET-MAD proposed nothing that r²SCAN put 0.01 eV lower. r²SCAN then relaxed its atoms and its period. A real interface has many local structures, and this is only one.", "method": "Plane-wave PAW DFT in our DFT code, with waves that fade out about a cutoff of 510 eV and end at 561, the one k-point (¼, ¼, ¼) and 0.01 eV of Gaussian smearing. The meta-GGA r²SCAN and the screened hybrid HSE06 each relaxed all the atoms, at a fixed lattice. The learned potential PET-MAD, which knows no charge, relaxed 52 starts near this site and proposed 12 forms. Rough neutral single points, and then the relaxed states' orbitals, suggested which charges could be stable with the Fermi level between about -0.3 and 3.5 eV on HSE06's scale below. No charge past ±4 was tried, nor past ±2 in a cell that differs from the clean one only by an O atom or an added H. r²SCAN relaxed the likeliest forms, and some that were built by rule, with the charge +3, +2, +1, 0 or −1. In each charge that it held, it also relaxed any new form among the lowest two that another learned potential found from those forms and 32 or more distortions. That search had two rounds, whose starts and forms are counted together, repeats included. The second had more and other distortions, and handed up to twice as many forms to r²SCAN. HSE06 relaxed the lowest of them and further starts, with the charge +1, 0 or −1. Each charge's lowest state was then solved again, in every functional, with a free spin and a search for lower electronic states. A charge counts only if it stays at the defect. Its periodic images are removed by this study's own solution of Komsa and Pasquarello's model, with a Gaussian charge and a fitted dipole between layers of calculated permittivity, lined up at the far atoms. As a check, HSE06 relaxed each state again in a cell of twice the area, without that search. A layer's band edges are calculated apart, in the same functional on a k-mesh, and lined up by the potential at its inner atoms. They are the bulk material's, and lack a thin layer's confinement, though a monolayer's are those of the lone sheet. A crystal's have r²SCAN's shift from spin–orbit coupling, which nothing else has, and a glass's lie in the tails of its bands. No energy has vibrations or temperature.", "known_errors": "Against 10 measured levels of dangling bonds at Si and SiC under SiO₂, HSE06 was 0.58 eV off on average (28% of the gap). That failed our check, as it did no better between like cases than predicting no change. On Si its +1/0 levels were on average 0.31 eV too low (28%), and its 0/−1 levels 0.13 eV too high (12%). On SiC those of a C adatom over a second-layer C, which may not be the measured centre, were 2.01 eV too high (62%). On the hollow site, which was tried afterwards, its +1/0 level was 0.43 eV too low (13%), and its 0/−1 level 0.92 eV too high (28%). Against 46 measured levels of main-group defects in bulk crystals, placed in the middle of such stacks' channels, HSE06 gave a value for 43, and was 0.13 eV off on average (7% of the gap). That missed our marks, but beat predicting no change between like cases. Against 24 measured levels of transition metals placed likewise, HSE06 was 0.18 eV off on average (13% of the gap). That passed our check. Against 9 measured levels in insulators, which are less surely assigned, HSE06 gave a value for 7, and was 0.54 eV off on average (8% of the insulator's calculated gap), mostly too low. That missed our marks, but beat predicting no change between like cases. Against 36 measured valence offsets at insulators, HSE06 was 0.73 eV off on average (36% of their size), mostly too low. That missed our marks, but beat predicting no change between like cases. HSE06's isotropic hyperfine couplings were a median of 22% from 9 measured ones. That missed our marks, but beat predicting no change between like cases. This stack's HSE06 barrier for holes from GaN into amorphous SiO₂, at its (0001) face, is 1.16 eV (53%) under the median of 4 laboratories' measurements, which span 1.4 eV. This stack's HSE06 barrier for holes from GaN into amorphous SiO₂, at its (000-1) face, is 1.60 eV (60%) under the median of 2 laboratories' measurements, which span 1.1 eV. This stack's HSE06 barrier for electrons from GaN into amorphous SiO₂, at its (0001) face, is 0.31 eV (11%) over one laboratory's measurement. This stack's HSE06 barrier for electrons from GaN into amorphous SiO₂, at its (000-1) face, is 1.10 eV (52%) over one laboratory's measurement. A 4×4 k-mesh moved r²SCAN's formation energies of seven defects by up to 0.03 eV (about 1%) in a stack on Si that is 12 Å wide, and a Si vacancy's by 0.18 eV (about 5%) in one of 11 Å. The search for forms had one round unless the method says two, and it can miss a lower one, above all in a glass. After one round, a harder search put some charge over 0.1 eV lower in r²SCAN in 18 of 70 random defects, by 0.55 eV on average (19% of those formation energies) and up to 1.3. After two, a third round did so in 8 of 50 others, by 0.47 eV on average (23% of those formation energies) and up to 1.0. A state with fewer than two unpaired electrons had our DFT code's light search for lower electronic states, and its standard one lowered none of 180 such states. In 139 defects, VASP's r²SCAN levels on the same structures differed by 0.02 eV on average (0.8% of the first layer's HSE06 gap).", "notes": ["At a level outside the gap of GaN, one of the two charges would in time give its carrier to those bands. It stays at the defect here, since this thin cell's gap is wider or its own atoms hold it."], "conventions": "Edges, levels and orbitals count from each functional's own valence edge of GaN, where that layer comes nearest to the defect. A formation energy has the Fermi level there, and exchanges atoms with Si and α-Ga. A solid element has its r²SCAN structure, a dense k-mesh, and no spin unless it's Cr, Mn, Fe, Co or Ni. A hybrid's energy for a metal is a doubtful zero, as the program often warned there of an unstable state, and its search lowered Co and Ni by 0.1 to 0.3 eV an atom. Atoms keep their numbers in the clean stack. The near atoms' places count from the defect's centre, with z across the layers. Each is at its periodic image nearest that, so a bond may cross the cell's edge. An IAO charge is an atom's charge in our DFT code's intrinsic atomic orbitals. A distortion includes any shift of whole layers against each other, which so small a cell can exaggerate.", "the_site_in_the_clean_stack_in_HSE06": {"atoms": [{"atom": "Ga116", "bonds_angstrom": ["N 1.934", "N 1.935", "N 1.968", "N 2.019"], "bond_angles_degrees": [108.2, 108.3, 109.3, 109.4, 110.4, 111.1], "iao_charge": 0.85}]}, "band_edges_eV": {"HSE06": {"GaN": {"valence": 0.0, "conduction": 3.21}, "amorphous SiO₂": {"valence": -1.03, "conduction": 6.45}}, "HISS": {"GaN": {"valence": 0.0, "conduction": 4.06}, "amorphous SiO₂": {"valence": -1.32, "conduction": 7.22}}, "TASK": {"GaN": {"valence": 0.0, "conduction": 3.11}, "amorphous SiO₂": {"valence": -0.9, "conduction": 7.6}}, "r²SCAN": {"GaN": {"valence": 0.0, "conduction": 2.36}, "amorphous SiO₂": {"valence": -0.76, "conduction": 5.61}}, "G₀W₀ from HSE06, in the bulk crystal, on HSE06's scale, with no like correction to the defect's levels": {"known_error": "G₀W₀'s edges aren't shown to be better than the hybrids'. It has no vertex terms or vibrations, its gap of Si is 1.41 eV, or 26% over the 1.12 measured at room temperature, and a start from r²SCAN made seven crystals' gaps 6 to 15% narrower.", "GaN": {"valence": -0.8, "conduction": 3.11}}}, "lowest held charges as the Fermi level rises through the gap of GaN": {"HSE06": ["+1", "0"], "HISS": ["+1", "0"], "TASK": ["+1", "0"], "r²SCAN": ["+1", "0"]}, "charge_transition_levels": [{"charges": "+1/0", "eV": {"HSE06": 2.94, "HISS": 3.42, "TASK": 2.36, "r²SCAN": 2.24}, "against GaN": {"in the gap": ["HSE06", "HISS", "TASK", "r²SCAN"]}, "in_HSE06": {"both_charges_can_be_the_lowest": true, "mass_weighted_distortion_angstrom_root_u": 3.8, "from the edges of GaN, eV": {"over_valence": 2.94, "under_conduction": 0.27}, "from the edges of amorphous SiO₂, eV": {"over_valence": 3.97, "under_conduction": 3.5}, "at the fixed atoms of charge 0": {"vertical_level_eV": 1.85, "relaxation_energy_eV": 1.09}, "eV in a cell of twice the area": 2.92}}, {"charges": "0/−1", "eV": {"HSE06": 3.6, "HISS": 4.17, "TASK": 3.35, "r²SCAN": 2.98}, "against GaN": {"over the conduction edge": ["HSE06", "HISS", "TASK", "r²SCAN"]}, "in_HSE06": {"both_charges_can_be_the_lowest": true, "mass_weighted_distortion_angstrom_root_u": 3.3, "note": "The two charges differ in their bonds, so the distortion and any relaxation energy include that rebonding, which may have a barrier.", "from the edges of GaN, eV": {"over_valence": 3.6, "under_conduction": -0.39}, "from the edges of amorphous SiO₂, eV": {"over_valence": 4.62, "under_conduction": 2.85}, "eV in a cell of twice the area": 3.64}}], "U = E(q+1) + E(q−1) − 2E(q), in eV, by q": {"0": {"HSE06": 0.66, "HISS": 0.75, "TASK": 0.99, "r²SCAN": 0.74}}, "charge_states": [{"charge": "+1", "formation_energy_eV": {"HSE06": -3.15, "HISS": -3.53, "r²SCAN": -2.54}, "in_HSE06": {"net_spin_moment_mu_B": 0, "atoms": [{"atom": "Si267", "bonds_angstrom": {"N98": 1.771, "N102": 1.772, "N99": 1.793, "N131": 1.815}, "bond_angles_degrees": [108.8, 108.9, 109.0, 109.1, 110.3, 110.7], "iao_charge": 1.43}], "new_bonds_angstrom": {"N98–Si267": 1.77, "N99–Si267": 1.79, "N102–Si267": 1.77, "N131–Si267": 1.81}, "largest_move_of_a_host_atom_angstrom": {"within 5 Å": 0.23, "beyond": 0.08}, "included_correction_for_periodic_images_eV": 0.09, "near_atoms_angstrom": {"Si267": [0.01, 0.0, -0.02], "N98": [-0.42, -1.62, -0.62], "N102": [1.61, 0.48, -0.62], "N99": [-1.21, 1.17, -0.6], "N131": [0.04, 0.01, 1.8], "Ga144": [-1.32, 1.3, 2.21], "Ga118": [3.05, -0.77, 0.0], "Ga113": [0.83, -3.04, 0.05], "Ga110": [-2.24, -2.25, -0.02], "Ga87": [1.72, 0.51, -2.64], "Ga83": [-0.46, -1.74, -2.64], "Ga119": [2.21, 2.31, -0.03], "Ga111": [-3.12, 0.73, -0.05], "Ga84": [-1.33, 1.26, -2.64], "Ga117": [-0.88, 3.09, -0.07], "Ga147": [1.83, 0.59, 2.63], "Ga143": [-0.55, -1.79, 2.72]}}, "change of HSE06's formation energy in a cell of twice the area, eV": 0.02}, {"charge": "0", "formation_energy_eV": {"HSE06": -0.2, "HISS": -0.11, "r²SCAN": -0.3}, "in_HSE06": {"net_spin_moment_mu_B": 1, "atoms": [{"atom": "Si267", "bonds_angstrom": {"N131": 1.771, "N98": 1.789, "N102": 1.79, "N99": 1.794}, "bond_angles_degrees": [107.7, 107.8, 109.2, 109.3, 110.5, 112.3], "iao_charge": 1.42}, {"atom": "Ga144", "bonds_angstrom": {"N126": 1.975, "N132": 1.999, "N131": 2.08}, "bond_angles_degrees": [105.0, 106.4, 106.4], "iao_charge": 0.61, "iao_charge_in_the_clean_stack": 0.97}], "new_bonds_angstrom": {"N98–Si267": 1.79, "N99–Si267": 1.79, "N102–Si267": 1.79, "N131–Si267": 1.77}, "largest_move_of_a_host_atom_angstrom": {"within 5 Å": 0.37, "beyond": 0.12}, "hirshfeld_spins": {"Ga144": 0.52}, "hyperfine_couplings_MHz": [{"atom": "Ga144", "isotope": "Ga-69", "isotropic": 3950.8, "principal_values": [3852.0, 3853.0, 4147.5]}, {"atom": "N131", "isotope": "N-14", "isotropic": 40.7, "principal_values": [37.8, 37.9, 46.4]}, {"atom": "N132", "isotope": "N-14", "isotropic": 37.6, "principal_values": [34.2, 34.4, 44.2]}, {"atom": "N126", "isotope": "N-14", "isotropic": 33.0, "principal_values": [29.4, 29.5, 40.2]}], "localised_orbitals": [{"eV": 2.28, "spin": "up", "filling": 1.0, "share_on_the_near_atoms": 0.64, "largest_shares": {"Ga144": 0.5, "N126": 0.08, "N132": 0.08}}], "included_correction_for_periodic_images_eV": -0.01, "near_atoms_angstrom": {"Si267": [0.0, 0.0, 0.0], "N131": [0.05, -0.02, 1.77], "N98": [-0.43, -1.62, -0.63], "N102": [1.6, 0.48, -0.63], "N99": [-1.21, 1.16, -0.63], "Ga118": [3.04, -0.77, 0.01], "Ga113": [0.82, -3.03, 0.05], "Ga111": [-3.08, 0.74, -0.02], "Ga110": [-2.24, -2.25, -0.02], "Ga117": [-0.89, 3.05, -0.03], "Ga87": [1.72, 0.51, -2.64], "Ga83": [-0.46, -1.74, -2.63], "Ga119": [2.2, 2.31, -0.04], "Ga84": [-1.32, 1.26, -2.63], "Ga144": [-1.32, 1.29, 2.63], "Ga147": [1.79, 0.58, 2.61], "Ga143": [-0.54, -1.75, 2.7], "N126": [-3.07, 0.76, 1.88], "N132": [-0.91, 3.1, 1.89]}}, "change of HSE06's formation energy in a cell of twice the area, eV": -0.01}, {"charge": "−1", "formation_energy_eV": {"HSE06": 3.4, "HISS": 4.06, "r²SCAN": 2.68}, "in_HSE06": {"net_spin_moment_mu_B": 0, "atoms": [{"atom": "Si267", "bonds_angstrom": {"N131": 1.722, "N98": 1.8, "N102": 1.802, "N99": 1.809}, "bond_angles_degrees": [106.5, 106.6, 108.4, 109.4, 109.6, 116.3], "iao_charge": 1.42}, {"atom": "N131", "bonds_angstrom": {"Si267": 1.722, "Ga147": 1.968, "Ga143": 1.989}, "bond_angles_degrees": [110.6, 119.1, 120.2], "iao_charge": -0.95, "iao_charge_in_the_clean_stack": -0.85}, {"atom": "Ga144", "bonds_angstrom": {"N126": 2.165, "N132": 2.183}, "bond_angles_degrees": [96.0], "iao_charge": 0.31, "iao_charge_in_the_clean_stack": 0.97}], "new_bonds_angstrom": {"N98–Si267": 1.8, "N99–Si267": 1.81, "N102–Si267": 1.8, "N131–Si267": 1.72}, "broken_bonds_angstrom": {"N131–Ga144": 2.4}, "largest_move_of_a_host_atom_angstrom": {"within 5 Å": 0.73, "beyond": 0.22}, "included_correction_for_periodic_images_eV": 0.04, "near_atoms_angstrom": {"Si267": [0.02, -0.02, 0.01], "N131": [0.15, -0.12, 1.72], "N99": [-1.2, 1.15, -0.64], "N102": [1.62, 0.48, -0.66], "N98": [-0.43, -1.63, -0.66], "Ga118": [3.03, -0.76, 0.02], "Ga113": [0.81, -3.03, 0.07], "Ga111": [-3.07, 0.74, 0.01], "Ga117": [-0.89, 3.04, -0.01], "Ga110": [-2.24, -2.25, -0.02], "Ga119": [2.2, 2.3, -0.04], "Ga84": [-1.32, 1.25, -2.62], "Ga87": [1.72, 0.5, -2.64], "Ga147": [1.77, 0.58, 2.6], "Ga83": [-0.47, -1.75, -2.63], "Ga143": [-0.54, -1.72, 2.69], "Ga144": [-1.32, 1.3, 2.99], "N126": [-3.09, 0.75, 1.88], "N132": [-0.91, 3.14, 1.88]}}, "change of HSE06's formation energy in a cell of twice the area, eV": 0.03}], "to_add_to_HSE06's_formation_energies_eV": {"with Ga from GaN that is in equilibrium with the element N": -1.12}, "charges_tried_and_not_held": {"r²SCAN": {"+3": "a hole lay in the stack's own filled states, wholly or in part"}}, "agreement_of_the_functionals": {"formation_energies_of_one_sign": "3 of 3"}, "run_times": ["r²SCAN relaxation in our DFT code (266 atoms): 59 s on 16 vCPUs (AMD EPYC).", "search of the defect's forms with the learned potential PET-MAD, 2 runs (266 atoms): 160 to 225 s each on 16 vCPUs (Intel Xeon).", "r²SCAN single point with a search for lower states in our DFT code (266 atoms): 203 s on 16 vCPUs (AMD EPYC).", "r²SCAN rough single points on the proposed forms in our DFT code, 2 runs (266 atoms): 78 to 347 s each on 16 vCPUs (Intel Xeon).", "r²SCAN relaxation in our DFT code, 8 runs (266 atoms): 12 to 23 s each on one H100.", "relaxations with a learned potential, and not DFT, 6 runs (266 atoms): 5 to 14 s each on one shared H100.", "r²SCAN single point with a search for lower states in our DFT code, 3 runs (266 atoms): 13 to 17 s each on one H100.", "HSE06 relaxation in our DFT code (266 atoms): 371 s on 16 vCPUs (AMD EPYC).", "HSE06 single point with a search for lower states in our DFT code (266 atoms): 41 s on one H200.", "HSE06 relaxation in our DFT code, 6 runs (266 to 532 atoms): 15 to 77 s each on one H100.", "HSE06 single point with a search for lower states in our DFT code, 4 runs (266 atoms): 42 to 48 s each on one H100.", "HISS single point with a search for lower states in our DFT code, 3 runs (266 atoms): 55 to 56 s each on one H100.", "HISS single point with a search for lower states in our DFT code (266 atoms): 93 s on one H200.", "TASK single point with a search for lower states in our DFT code, 3 runs (266 atoms): 13 to 18 s each on one H100.", "TASK single point with a search for lower states in our DFT code (266 atoms): 142 s on 16 vCPUs (AMD EPYC).", "HSE06 relaxation in our DFT code (532 atoms): 36 s on one H200."]}